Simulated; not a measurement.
{"formula": "Mg16MnAl12", "space_group": "Cm", "property": "orbital make-up of the electronic states", "method": {"name": "r²SCAN, with Löwdin's projections of the states", "program": "our DFT code", "known_error": "In our tests on 61 crystals, our DFT code and VASP agreed within 0.05 eV on a centre and 1 point on a share nine times in ten, but another choice of orbitals often changes a share by 10 to 60% of itself, and typically moves a centre by 0.1 eV, or by 0.3 for an early metal's d and 0.7 for a metal's p."}, "notes": ["Our DFT code projects the states on free atoms' orbitals, made orthogonal by Löwdin's method, and our own script averages over energy, so counts and shares are approximate.", "A shell's centre is the mean energy of the middle 80% of its filled states, over all its element's atoms, and its marks are the means around their 10% and 90% points. Its count includes its share of the bonds, so a formally empty shell has one too.", "Energies are from the Fermi level, and states are counted down to −12 eV, or −17 for Al 3p. A shell may have gaps between its marks, so its centre is a mean and needn't be a level. Weight in a distant band can pull a mark far out, and the centre too.", "Densities of states are of both spins, and are converged to about 5%, except beside narrow peaks and in dips. Those at the Fermi level are averaged over about 0.1 eV, so beside a steep edge they take in its tail.", "The remaining notes are on the crystal's structure and ground state.", "r²SCAN can give a metal moments that are too large, or that the real one lacks, and can choose the wrong order."], "caution": "Some of these results are doubtful; see the notes after them.", "structure": {"cell": {"a": 10.403, "b": 14.721, "c": 8.96, "beta": 124.97}, "sites": [["Mg", "2a", 0, 0, 0], ["Mg", "2a", 0.0117, 0, 0.653], ["Mg", "2a", 0.3436, 0, 0.3492], ["Mg", "2a", 0.6026, 0, 0.2904], ["Mg", "4b", 0.0136, 0.3018, 0.3177], ["Mg", "4b", 0.0365, 0.3613, 0.9952], ["Mg", "4b", 0.1999, 0.1972, 0.6883], ["Mg", "4b", 0.3278, 0.3282, 0.0049], ["Mg", "4b", 0.3401, 0.3416, 0.3981], ["Mg", "4b", 0.4404, 0.157, 0.6035], ["Mn", "2a", 0.3157, 0, 0.7018], ["Al", "2a", 0.6212, 0, 0.8161], ["Al", "2a", 0.8157, 0, 0.1826], ["Al", "4b", 0.0973, 0.0912, 0.3773], ["Al", "4b", 0.1806, 0.1835, 0.1862], ["Al", "4b", 0.2272, 0.4076, 0.6387], ["Al", "4b", 0.2753, 0.0894, -0.0012], ["Al", "4b", 0.4974, 0.3172, 0.8172]], "relaxed_in": "r²SCAN", "starting_structure": "a calculated one from the Alexandria database"}, "values": {"filled_shells": {"Mn 3d": {"electrons_per_atom": 5.6, "centre_eV": -3.21, "lower_mark_eV": -4.1, "upper_mark_eV": -1.1}, "Al 3p": {"electrons_per_atom": 3.0, "centre_eV": -3.24, "lower_mark_eV": -6.6, "upper_mark_eV": -0.9}}, "states_at_the_fermi_level_per_eV_per_atom": 0.32, "mean_states_per_eV_per_atom_in_ranges_from_the_fermi_level": {"−1.5 to 0 eV": 0.35, "−0.3 to 0 eV": 0.34, "0 to 0.3 eV": 0.36, "0 to 1.5 eV": 0.43}, "shares_at_the_fermi_level_percent": {"Al 3p": 37, "Mn 3d": 8, "the rest": 56}, "states_at_the_fermi_level_per_eV_per_atom_of_its_element": {"Mn 3d": 0.69, "Al 3p": 0.28}}, "ground_state": {"method": "r²SCAN", "program": "our DFT code", "energy_above_hull_meV_per_atom": 27, "magnetic_order": "antiferromagnetic"}, "notes_on_the_results": {"notes": ["Within 1.5 eV of the Fermi level the density of states, per eV and atom and averaged over about 0.1 eV, is highest (0.49) at +0.70 eV. Within 1.5 eV of the Fermi level it is lowest (0.29) at −0.50 eV.", "The rest of the states lies in shells that aren't named, such as most elements' outer s, or in no orbital, as between the atoms. At the Fermi level it is so large that the named shells are a poor description. Most metals' empty p shells aren't projected on, so their neighbours' counts and shares take in part of that weight."]}, "run_times": {"this_property": ["Our DFT code, r²SCAN single point with density of states (58 atoms, 60 k-points, 320-point k-mesh for the density of states, spin-polarised): 56 min on 16 vCPUs (Intel Xeon)."]}}